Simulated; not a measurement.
{"formula": "Zn3SnS2F6", "space_group": "P-3m1", "property": "band gap under pressure", "method": {"name": "r²SCAN, from cells of slightly less and more volume with the shape and atoms relaxed, at 0 K", "program": "dft", "known_error": "In our tests of r²SCAN on nine mostly stiff crystals without moments, the gap's dE/d ln V was on average 1.0 eV from the measured one and its dE/dP 7 meV per GPa, though a soft crystal's error per GPa can be many times that."}, "notes": ["The slopes leave out spin–orbit coupling, which can change them.", "The remaining notes are on the crystal's structure and ground state.", "The gap of a halide in r²SCAN is typically 25 to 35% too narrow, by our tests."], "values": {"gap_slope_with_pressure_meV_per_GPa": -28.1, "gap_slope_with_log_volume_eV": 1.23, "least_direct_gap_slope_with_log_volume_eV": 1.35, "hydrostatic_bulk_modulus_GPa": 43.6}, "structure": {"cell": {"a": 6.618, "c": 4.778}, "sites": [["Zn", "3e", 0.5, 0, 0], ["Sn", "1b", 0, 0, 0.5], ["S", "2d", "1/3", "2/3", 0.2345], ["F", "6i", 0.1413, 0.8587, 0.741]], "relaxed_in": "r²SCAN", "starting_structure": "a calculated one from the Alexandria database"}, "ground_state": {"method": "r²SCAN", "program": "dft", "energy_above_hull_meV_per_atom": 75, "band_gap_eV": 3.72, "band_gap_with_spin_orbit_eV": 3.73, "magnetic_order": "none"}, "notes_on_the_results": {"notes": ["With 2% less and more volume (steps of 0.02 in ln V), and the shape and atoms relaxed, the pressure changes by +0.93 and −0.82 GPa, which is a bulk modulus of 43.6 GPa. Each 1% of volume changes a by 0.21% and c by 0.58%.", "The r²SCAN gap changes by −24 meV when squeezed and by +25 meV when stretched, so dE/d ln V is 1.23 eV and dE/dP is −28.1 meV per GPa.", "The least direct gap changes by −27 meV when squeezed and by +27 meV when stretched, so its dE/d ln V is 1.35 eV and its dE/dP is −31.0 meV per GPa."]}, "run_times": {"this_property": ["r²SCAN relaxation in a fixed cell, 5 runs (12 atoms, 243 k-points): from 6 s (1 step) to 15 s (2 steps) on 16 vCPUs, summing to 46 s.", "r²SCAN single point with band energies, 3 runs (12 atoms, 60 k-points, bands at 52 k-points): 9 to 11 s each on 4 vCPUs (AMD EPYC), summing to 31 s.", "Together these used 14 vCPU-minutes."]}}